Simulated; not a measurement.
{"formula": "RbMnF3", "space_group": "Pm-3m", "property": "refractive index and optical absorption", "method": {"name": "r²SCAN+U by independent particles, moved to HSE06's gap, without excitons, local fields, phonons or spin–orbit coupling", "program": "dft", "known_error": "We have no test on magnets, and in our tests on 54 other crystals with direct gaps over 1.2 eV, it missed the refractive index measured below the gap by 3% on average."}, "notes": ["In a magnet one shift for all transitions is crude, and those within an ion's own shell, which colour many such crystals, are missing.", "The onsets share the error of HSE06's gap. We have no test on such salts of divalent manganese, and in our tests on ten ionic halides without moments, to which it gave 4 to 6 eV, HSE06 was 1.1 to 2.6 eV narrower than the measured band gap.", "The remaining notes are on the crystal's structure and ground state.", "In our tests on five chlorides and bromides, the gap in r²SCAN with a U was up to 1.5 eV too narrow. We have tested no fluoride, whose gap may be several eV too narrow.", "r²SCAN+U can choose the wrong magnetic order, or give one to a crystal that really has none."], "structure": {"cell": {"a": 4.244}, "sites": [["Rb", "1a", 0, 0, 0], ["Mn", "1b", 0.5, 0.5, 0.5], ["F", "3c", 0, 0.5, 0.5]], "relaxed_in": "r²SCAN+U (U = 1.7 eV on Mn)", "starting_structure": "a calculated one from the Materials Project"}, "values": {"refractive_index_at_long_wavelengths": 1.51, "electronic_permittivity": 2.27, "refractive_index_at_589_nm": 1.52, "abbe_number": 78, "onset_of_direct_absorption_at_1_per_μm_eV": 6.84, "onset_above_band_gap_eV": 1.35, "onset_of_direct_absorption_at_10_per_μm_eV": 7.81, "direct_absorption_at_589_nm_per_μm": 0, "efficiency_of_an_ideal_solar_cell_0.5_μm_thick_by_direct_absorption_percent": 0.0}, "measured": ["The measured electronic permittivity is 2.09, at room temperature, by infrared reflectivity, on a single crystal (arXiv:2110.13026, 2021).", "The measured refractive index is 1.483, on a powder (Swanson et al., NBS Monograph 25, Section 5, 1967).", "An index that is measured with visible or near-infrared light lies above its long-wavelength limit, and the more so the nearer the light is to the gap.", "Measured: electronic permittivity 2.09 (single crystal, infrared reflectivity at room temperature).", "Measured: electronic permittivity 2.1 (300 K, infrared reflectivity).", "Measured: refractive index 1.478 (at 589 nm).", "Measured: refractive index 1.483."], "ground_state": {"method": "r²SCAN+U", "program": "dft", "energy_above_hull_meV_per_atom": 0, "magnetic_order": "antiferromagnetic"}, "notes_on_the_results": {"notes": ["Every transition is moved up by 1.04 eV, which makes the least direct gap 5.57 eV, as in HSE06. The band gap in HSE06 is 5.48 eV, and without phonons nothing is absorbed between the two.", "The transition across r²SCAN+U's least direct gap is forbidden or nearly so: its Kane energy 2|p|²/m is under 0.01 eV. The first transition at that point whose mean Kane energy is 1 eV or more lies 2.98 eV higher.", "Direct absorption that is under 1 per μm, but can still matter in a thick piece, begins at the least direct gap of 5.57 eV.", "Up to 13 eV, the mean ε₂, smoothed, has peaks of 0.20 at 6.9 eV, 2.1 at 8.0 eV, 2.2 at 10.2 eV and 1.8 at 11.8 eV."]}, "run_times": {"this_property": ["HSE06 single point with band energies (10 atoms, 3×3×3 k-mesh, bands at 3 k-points, spin-polarised): 11 s on 16 vCPUs (AMD EPYC).", "r²SCAN+U single point with independent-particle optics, 2 runs (10 atoms, 6×6×6 k-mesh, spin-polarised): 10 s (1 k-point for the optics, 31 empty bands) and 84 s (43 empty bands) on 4 vCPUs (AMD EPYC).", "Together these used 9.2 vCPU-minutes."]}}